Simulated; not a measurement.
{"material": "amorphous SiO₂/largely crystalline HfO₂ with an oxide layer of Ti, at 10.9×10¹⁴ cations/cm²", "family": "thinner and thicker dipole layers between amorphous silica and largely crystalline hafnia", "design": {"dopant": "Ti", "codopant": null, "share": 50, "cations": 12}, "added_cations_1e14_per_cm2": {"Ti": 10.88}, "method": "Learned potentials made this structure. NEP89 quenched the two films, and PET-MAD relaxed them, and then, with every mass set to 25 u, melted the middle of the stack at 5000 K, held it at 3200 K for 4.5 ps, cooled it to 1400 K in 9 ps and then to 100 K, and relaxed it. r²SCAN at 500 eV (PAW, Γ point, dipole correction) then relaxed it for up to 12 steps, towards 0.12 eV/Å. Atoms tagged 0 stayed where the potentials put them, and those tagged 2 moved as one body. The undoped stacks' and crystalline oxides' values were calculated beforehand in the DFT code, with the same PAW files. A threshold shift is the vacuum step of a blank, which is the same stack with a layer of HfO₂, less this stack's. The blank's layer has as many cations as this one. What HSE06 adds to the blank is taken from a blank with eight. No cell was tested for whether bonds still join the silica to the hafnia.", "check_against_measurements": "At this dose the method failed its check. With La, Al and Y, mean shifts from the blank were 0.37 V off, where predicting no shift gives 0.29, though the three came out in the measured order. From the stack with no layer, which wasn't the check's zero, they were 0.20 V off. The measured values were interpolated or scaled from other doses, and the other elements and quantities are unchecked at this one. Measured with Ti alone, in other stacks: about +0.25 V for 1 nm of its oxide (Maeng et al., Applied Physics Letters 96, 082905, 2010).", "limits": "There is no silicon channel, gate metal or fixed charge, and the layer was put at the interface by hand. The potentials have no explicit long-range electrostatics. PET-MAD's energies favour large dipoles more than r²SCAN's do, so it probably exaggerates differences between layers. The slab's free faces can set its gap. The melt's height is fixed by an assumed volume for each oxide, which the added thickness mostly repeats.", "note": "This is one small glass. Its step scatters from glass to glass by 0.6 to 1.2 V, depending on the layer, so only the mean of many is a prediction. A state's shares are as the DFT code divides it among the atoms, and another division would give other shares.", "zero_of_the_shifts": "The blank only adds HfO₂ to HfO₂, which should shift nothing, yet its vacuum step lies 0.41 ± 0.05 V from that of the stack with no layer, for an unknown cause. So the zero of these shifts is unsure by about that much, and those from the blank were mostly more negative than the measured ones. This layer's mean shift is negative from the blank and positive from the stack with no layer, so the calculation doesn't show which way it moves a threshold.", "threshold_shift_of_all_cells_V": {"mean": -0.198, "standard_error": 0.073, "cells": 126, "mean_from_the_stack_with_no_layer": 0.211}, "r2SCAN": {"vacuum_step_hafnia_less_silica_eV": -1.846, "slab_gap_eV": 3.119, "highest_filled_state_shares": {"O": 0.95, "Si": 0.01, "Hf": 0.01, "Ti": 0.04}, "lowest_empty_state_shares": {"O": 0.22, "Si": 0.01, "Hf": 0.01, "Ti": 0.76}, "threshold_shift_V": -0.241, "largest_force_left_eV_per_angstrom": 0.047, "dopants": {"Ti": {"effective_coordination_number": 4.44, "oxygen_bond_angstrom": 1.878, "share_of_its_oxygens_on_Si": 0.37, "share_of_its_oxygens_on_Hf": 0.46}}, "Si_O_Si_bridges": 40, "oxygens_on_one_Si": 16, "O_O_bonds": 0}, "structure_from_the_learned_potentials": {"cell_angstrom": [10.5, 10.5, 30.0], "elements": "O O Si O Si O O O O O Si Si O O O O O O O Si O O Si O O O O O Si O O O O Si O Si O Si O O Si O O O Si O O O Si O Si Si Si Si Si O O O O O O O O O Si Si Si Si O Si O Si O O O Hf O O O O O O O Hf Hf O O O O O Hf Hf O O O O O O Hf Hf O O Hf O Hf O O Hf Hf O Hf Hf O O Hf O Hf O O Hf O O O O O O Hf O Hf O O Hf O O O Hf O Hf Hf O O Hf Hf O O Ti O O O Ti O Ti O O Ti Ti O O O O O O O O O Ti O O O Ti O O Ti Ti O Ti Ti O Ti O", "tags": "111011001000011111000100110010101011101010011011010000000011000001111111212212121112222111212211112111111221122112221222212122221122111211222112111111111111111111111111111111111111", "positions_angstrom": [[7.16, 1.781, 14.799], [10.242, 1.161, 8.844], [1.216, 0.647, 9.223], [2.556, 7.418, 8.68], [9.021, 4.122, 10.295], [3.257, 1.414, 18.217], [2.048, 0.667, 7.853], [3.734, 3.728, 5.92], [1.343, 9.613, 9.76], [0.396, 8.59, 7.636], [4.088, 7.032, 8.33], [5.14, 9.681, 6.801], [4.251, 5.845, 7.242], [1.868, 1.722, 13.153], [4.055, 1.249, 11.762], [5.962, 1.888, 17.263], [0.045, 7.326, 9.774], [1.284, 4.22, 12.479], [7.866, 5.01, 7.531], [4.957, 4.532, 6.604], [5.914, 10.472, 8.002], [8.068, 0.067, 9.51], [1.022, 4.642, 8.493], [4.654, 8.32, 7.54], [6.65, 1.609, 12.252], [6.191, 8.89, 10.083], [7.579, 8.41, 7.831], [7.849, 2.363, 8.27], [9.344, 8.04, 13.521], [9.134, 9.117, 5.759], [10.089, 4.13, 9.085], [1.551, 3.405, 7.581], [7.45, 4.318, 9.858], [1.189, 8.236, 8.984], [5.072, 10.422, 13.776], [9.286, 6.958, 10.737], [3.007, 0.064, 15.787], [7.139, 3.821, 8.35], [1.852, 6.778, 11.87], [9.204, 5.132, 5.388], [2.172, 5.188, 11.519], [6.347, 9.361, 5.725], [3.873, 10.435, 6.128], [1.924, 4.958, 9.851], [5.199, 1.297, 12.896], [7.524, 7.031, 5.644], [5.771, 6.899, 11.96], [2.24, 9.853, 12.165], [2.306, 0.413, 6.27], [1.81, 1.462, 10.485], [7.704, 5.474, 5.982], [7.001, 9.549, 8.826], [0.225, 5.644, 5.775], [2.143, 3.384, 6.04], [7.676, 8.526, 6.206], [5.615, 3.677, 7.821], [6.231, 4.824, 5.575], [2.024, 1.841, 5.536], [5.074, 6.618, 9.534], [8.962, 2.506, 10.709], [0.423, 7.21, 5.319], [0.58, 5.734, 7.369], [1.295, 9.807, 5.604], [1.266, 4.502, 5.21], [0.193, 8.676, 6.044], [5.165, 5.508, 12.624], [6.231, 7.314, 10.461], [8.754, 1.526, 9.358], [7.784, 6.963, 10.119], [6.879, 0.682, 17.914], [9.837, 1.469, 13.913], [2.472, 0.94, 11.884], [9.18, 6.878, 22.955], [10.406, 2.978, 19.726], [7.431, 9.631, 24.728], [5.684, 8.342, 24.348], [3.861, 0.084, 21.104], [2.185, 4.359, 22.765], [10.145, 0.005, 16.301], [3.935, 1.948, 24.787], [8.796, 8.208, 17.221], [7.387, 10.361, 16.572], [6.425, 6.765, 18.39], [9.187, 3.1, 24.353], [0.432, 0.515, 23.254], [5.689, 4.35, 22.768], [0.436, 1.949, 24.782], [7.381, 0.364, 21.201], [0.438, 0.834, 21.106], [8.004, 2.984, 20.866], [9.182, 8.343, 24.347], [9.148, 8.355, 20.882], [3.928, 9.633, 24.723], [7.432, 7.191, 24.775], [9.628, 5.287, 16.375], [8.709, 4.453, 18.546], [2.868, 3.291, 19.88], [4.481, 8.306, 20.373], [7.432, 5.76, 23.248], [1.712, 1.595, 19.61], [5.392, 2.045, 19.868], [1.155, 3.013, 15.499], [10.472, 9.389, 17.799], [9.365, 9.757, 19.522], [2.419, 8.924, 20.656], [3.93, 7.193, 24.774], [3.933, 4.388, 24.72], [2.251, 5.11, 20.406], [5.744, 6.691, 20.227], [0.428, 9.634, 24.719], [3.931, 5.762, 23.248], [8.271, 6.322, 17.812], [7.283, 5.46, 21.14], [7.437, 1.946, 24.79], [3.933, 0.515, 23.261], [0.434, 4.389, 24.716], [4.544, 3.034, 18.338], [5.686, 9.601, 22.77], [2.183, 6.881, 22.951], [5.687, 3.097, 24.355], [2.186, 1.629, 22.966], [0.594, 8.252, 21.138], [5.682, 6.875, 22.958], [7.0, 8.232, 20.819], [2.18, 9.605, 22.765], [9.185, 4.354, 22.765], [2.186, 3.1, 24.351], [5.686, 1.626, 22.973], [10.322, 3.579, 17.518], [5.4, 4.586, 19.479], [9.183, 1.629, 22.969], [7.434, 0.512, 23.262], [0.441, 5.414, 21.157], [3.209, 8.174, 14.142], [1.01, 7.834, 17.164], [2.182, 8.345, 24.344], [9.124, 6.719, 19.672], [6.108, 3.472, 20.936], [0.432, 5.764, 23.243], [7.437, 4.387, 24.723], [9.177, 9.604, 22.768], [9.182, 4.667, 20.494], [9.011, 1.26, 20.368], [0.433, 7.193, 24.77], [6.35, 4.403, 12.427], [5.66, 9.812, 20.634], [9.26, 8.09, 11.905], [0.363, 8.412, 13.91], [8.285, 8.979, 14.359], [8.919, 1.111, 15.388], [9.1, 3.828, 13.584], [0.622, 2.891, 13.74], [8.975, 6.521, 13.876], [3.694, 6.548, 16.813], [5.295, 6.118, 15.991], [2.133, 6.597, 17.725], [3.778, 5.054, 11.883], [1.644, 9.956, 19.128], [2.424, 7.014, 19.495], [3.985, 5.752, 21.192], [6.964, 4.178, 14.866], [8.164, 1.36, 18.595], [5.535, 8.404, 15.815], [1.433, 4.944, 18.244], [4.919, 5.826, 14.231], [5.75, 2.887, 15.562], [5.45, 4.467, 16.798], [6.062, 10.151, 18.868], [0.924, 1.836, 17.778], [4.192, 9.419, 14.975], [4.955, 2.575, 13.918], [9.44, 5.39, 11.222], [7.426, 8.603, 15.922], [8.599, 5.098, 14.866], [3.792, 2.824, 16.274], [1.884, 8.264, 12.929], [7.328, 3.049, 13.227], [7.271, 6.56, 15.933], [2.449, 1.662, 16.482], [9.091, 2.608, 16.339]]}, "structure_after_r2SCAN": {"cell_angstrom": [10.5, 10.5, 30.0], "elements": "O O Si O Si O O O O O Si Si O O O O O O O Si O O Si O O O O O Si O O O O Si O Si O Si O O Si O O O Si O O O Si O Si Si Si Si Si O O O O O O O O O Si Si Si Si O Si O Si O O O Hf O O O O O O O Hf Hf O O O O O Hf Hf O O O O O O Hf Hf O O Hf O Hf O O Hf Hf O Hf Hf O O Hf O Hf O O Hf O O O O O O Hf O Hf O O Hf O O O Hf O Hf Hf O O Hf Hf O O Ti O O O Ti O Ti O O Ti Ti O O O O O O O O O Ti O O O Ti O O Ti Ti O Ti Ti O Ti O", "tags": "111011001000011111000100110010101011101010011011010000000011000001111111212212121112222111212211112111111221122112221222212122221122111211222112111111111111111111111111111111111111", "positions_angstrom": [[7.46, 1.577, 14.598], [10.275, 1.222, 8.932], [1.242, 0.645, 9.235], [2.556, 7.418, 8.68], [9.015, 4.141, 10.294], [3.543, 1.184, 17.991], [2.048, 0.667, 7.853], [3.734, 3.728, 5.92], [1.263, 9.61, 9.778], [0.396, 8.59, 7.636], [4.088, 7.032, 8.33], [5.14, 9.681, 6.801], [4.251, 5.845, 7.242], [2.181, 1.526, 13.074], [4.35, 1.223, 11.572], [6.223, 1.659, 17.056], [0.112, 7.254, 9.761], [1.526, 4.081, 12.364], [7.866, 5.01, 7.531], [4.957, 4.532, 6.604], [5.914, 10.472, 8.002], [8.085, 0.067, 9.488], [1.022, 4.642, 8.493], [4.654, 8.32, 7.54], [6.948, 1.432, 12.083], [6.244, 8.862, 10.104], [7.579, 8.41, 7.831], [7.849, 2.363, 8.27], [9.647, 8.039, 13.37], [9.134, 9.117, 5.759], [10.101, 4.148, 9.108], [1.551, 3.405, 7.581], [7.451, 4.329, 9.844], [1.189, 8.236, 8.984], [5.367, 10.206, 13.506], [9.307, 6.93, 10.664], [3.39, -0.095, 15.582], [7.139, 3.821, 8.35], [2.117, 6.66, 11.78], [9.204, 5.132, 5.388], [2.398, 5.072, 11.42], [6.347, 9.361, 5.725], [3.873, 10.435, 6.128], [2.027, 4.901, 9.785], [5.494, 1.127, 12.705], [7.524, 7.031, 5.644], [5.971, 6.734, 11.904], [2.728, 9.724, 11.909], [2.306, 0.413, 6.27], [1.99, 1.416, 10.44], [7.704, 5.474, 5.982], [7.001, 9.549, 8.826], [0.225, 5.644, 5.775], [2.143, 3.384, 6.04], [7.676, 8.526, 6.206], [5.615, 3.677, 7.821], [6.231, 4.824, 5.575], [2.024, 1.841, 5.536], [5.083, 6.63, 9.529], [8.953, 2.536, 10.734], [0.423, 7.21, 5.319], [0.58, 5.734, 7.369], [1.295, 9.807, 5.604], [1.266, 4.502, 5.21], [0.193, 8.676, 6.044], [5.401, 5.305, 12.513], [6.304, 7.266, 10.408], [8.752, 1.534, 9.376], [7.842, 6.938, 9.976], [7.143, 0.472, 17.723], [10.091, 1.314, 13.678], [2.787, 0.842, 11.741], [9.444, 6.612, 22.731], [10.663, 2.71, 19.505], [7.694, 9.364, 24.505], [5.947, 8.075, 24.125], [4.118, -0.179, 20.879], [2.449, 4.092, 22.542], [10.459, -0.249, 16.067], [4.198, 1.682, 24.564], [9.071, 7.972, 17.046], [7.678, 10.154, 16.404], [6.67, 6.511, 18.129], [9.451, 2.833, 24.13], [0.696, 0.248, 23.031], [5.952, 4.083, 22.545], [0.7, 1.682, 24.558], [7.66, 0.09, 20.98], [0.726, 0.576, 20.891], [8.277, 2.732, 20.667], [9.445, 8.076, 24.124], [9.419, 8.118, 20.65], [4.192, 9.366, 24.499], [7.696, 6.924, 24.552], [9.883, 5.032, 16.182], [8.958, 4.2, 18.332], [3.132, 3.053, 19.661], [4.748, 8.047, 20.121], [7.696, 5.493, 23.025], [1.998, 1.351, 19.384], [5.657, 1.805, 19.662], [1.399, 2.851, 15.34], [10.767, 9.146, 17.567], [9.649, 9.514, 19.293], [2.687, 8.675, 20.419], [4.193, 6.926, 24.551], [4.196, 4.121, 24.497], [2.504, 4.872, 20.171], [5.996, 6.425, 19.985], [0.692, 9.367, 24.496], [4.195, 5.495, 23.025], [8.538, 6.072, 17.6], [7.544, 5.209, 20.916], [7.7, 1.68, 24.566], [4.197, 0.248, 23.037], [0.698, 4.122, 24.493], [4.813, 2.81, 18.139], [5.95, 9.334, 22.547], [2.447, 6.614, 22.727], [5.951, 2.83, 24.132], [2.449, 1.362, 22.743], [0.858, 7.998, 20.909], [5.946, 6.608, 22.735], [7.249, 7.97, 20.574], [2.444, 9.338, 22.541], [9.448, 4.087, 22.542], [2.449, 2.834, 24.127], [5.949, 1.359, 22.75], [10.574, 3.307, 17.296], [5.667, 4.344, 19.283], [9.447, 1.362, 22.746], [7.698, 0.245, 23.038], [0.705, 5.149, 20.937], [3.47, 8.0, 14.022], [1.273, 7.578, 16.913], [2.445, 8.078, 24.121], [9.379, 6.468, 19.458], [6.385, 3.213, 20.724], [0.695, 5.497, 23.02], [7.701, 4.12, 24.5], [9.44, 9.337, 22.545], [9.446, 4.411, 20.268], [9.292, 1.012, 20.164], [0.697, 6.926, 24.547], [6.61, 4.22, 12.318], [5.935, 9.539, 20.407], [9.239, 8.061, 11.816], [0.654, 8.568, 13.552], [8.583, 8.937, 14.24], [9.2, 0.837, 15.148], [9.419, 3.713, 13.425], [0.899, 2.722, 13.581], [9.535, 6.516, 13.864], [3.992, 6.311, 16.678], [5.6, 5.902, 15.871], [2.391, 6.347, 17.509], [4.01, 4.876, 11.759], [1.931, 9.712, 18.895], [2.669, 6.776, 19.274], [4.238, 5.511, 20.967], [7.309, 3.971, 14.697], [8.414, 1.144, 18.424], [5.837, 8.203, 15.638], [1.702, 4.699, 18.044], [5.176, 5.582, 14.128], [6.074, 2.706, 15.381], [5.79, 4.243, 16.637], [6.318, 9.926, 18.652], [1.216, 1.594, 17.562], [4.526, 9.237, 14.767], [5.249, 2.365, 13.776], [9.43, 5.392, 11.233], [7.711, 8.407, 15.758], [8.914, 5.022, 14.644], [4.055, 2.687, 16.102], [2.225, 8.203, 12.735], [7.659, 2.867, 13.056], [7.577, 6.36, 15.695], [2.748, 1.481, 16.266], [9.37, 2.273, 16.182]]}, "run_times": ["melt and quench of 2 cells with the learned potential PET-MAD, 64 runs (180 atoms): 2,387 to 5,662 s each on 4 vCPUs (AMD EPYC, Intel Xeon).", "r²SCAN relaxation, 128 runs (180 atoms): 97 to 650 s each on 16 vCPUs (AMD EPYC, Intel Xeon).", "HSE06 single point, 4 runs (180 atoms): 464 to 600 s each on 16 vCPUs (AMD EPYC)."]}